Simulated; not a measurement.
{"material": "amorphous Al₀.₈P₀.₂O₁.₇ on Si", "family": "amorphous insulators on silicon, germanium and other cubic channels", "design": {"channel": "Si", "host": "Al", "guest": "P", "share": 0.2, "nitrogen": 0}, "what": "one cell of amorphous Al₀.₈P₀.₂O₁.₇", "formula": "Al35O75P9", "method": "Quenched from the melt with the learned potential PET-MAD, which also gave the vibrations, and relaxed with its cell in r²SCAN (our DFT code). The gap with vibrations is from one snapshot, so its difference from the gap at rest is noisy. A gap is at Γ. It passes over one filled level for every 20 anions, and up to as many empty ones that are spread over fewer than ten atoms. Our DFT code is version 0.2.0, and VASP is version 6.6.1, in our patched build r10. PET-MAD gives forces in two ways, as the gradient of its energy and by a quicker direct prediction, which needn't agree with it. This cell was quenched with the gradient, and the glasses in the method's own check against measurements with the direct forces. The optical permittivity is from r²SCAN in VASP.", "check_against_measurements": {"summary": "This method failed its check, against internal photoemission from one group on 12 channels and photoemission from seven groups on silicon. Between channels, a change in the insulator's conduction edge over the channel's valence edge was 0.68 eV off (root mean square), where 0.5 was allowed and predicting no change gives 0.70. A change of insulator was 0.69 eV off for electrons, against 0.64, and 0.87 for holes, against 0.92. Without silica, both were about twice as far off as predicting no change. Against internal photoemission, the conduction edges of insulators other than silica lay 0.5 eV too low on silicon, on average, and 0.5 eV too high on germanium. Barriers for holes were 0.7 eV too high on average, and Al₂O₃'s and HfO₂'s on silicon 0.9 to 2.3 eV too high. Nine of the alloy channels weren't compared, SiGe among them. The channel's gap, which the barrier for electrons subtracts, is unchecked, as are the density, the permittivity and the bonds.", "properties": {}}, "caveats": ["By our own rule, a cell is partly crystallised if its cations' strongest Bragg peak is over half a perfect crystal's. Glassy ones have 0.15 to 0.4 of it, and some lie between.", "The hybrid's gaps of these glasses can miss those of real films by about 2 eV either way. Silica's is 9.9 eV against a measured 8.9 (Afanas'ev and Stesmans, 2000)."], "quench_ps": 13.8, "partly_crystallised": false, "density_g_cm3": 2.51, "optical_permittivity_zz": 2.331, "gap_ev": {"r2scan": 4.775, "hse06": 5.865, "dielectric_dependent_pbe0": 8.445, "dielectric_dependent_pbe0_with_vibrations": 8.052}, "cations": {"Al": {"anions_around": 4.2, "median_bond_angstrom": 1.777}, "P": {"anions_around": 4.0, "median_bond_angstrom": 1.532}}, "largest_force_left_ev_angstrom": 0.03, "structure_from_learned_potential": {"lattice_angstrom": [[11.748, 0.0, 0.0], [0.0, 11.748, 0.0], [0.0, 0.0, 11.748]], "sites_fractional": [["O", 0.8076, 0.1091, 0.2184], ["Al", 0.8136, 0.7303, 0.9818], ["P", 0.0322, 0.9411, 0.6974], ["Al", 0.6017, 0.5597, 0.0253], ["P", 0.2515, 0.5996, 0.7861], ["O", 0.8527, 0.4759, 0.4515], ["O", 0.0428, 0.4705, 0.0194], ["O", 0.4411, 0.2695, 0.7712], ["O", 0.6783, 0.2484, 0.8649], ["Al", 0.0948, 0.1491, 0.8906], ["O", 0.7766, 0.7142, 0.7308], ["Al", 0.9645, 0.3436, 0.9991], ["O", 0.6301, 0.4392, 0.9405], ["O", 0.0226, 0.469, 0.2458], ["Al", 0.8005, 0.7574, 0.2467], ["Al", 0.1688, 0.8261, 0.3463], ["O", 0.2427, 0.5377, 0.2628], ["Al", 0.1031, 0.3768, 0.4906], ["O", 0.6455, 0.2455, 0.6406], ["Al", 0.8001, 0.9786, 0.2719], ["O", 0.3063, 0.8751, 0.3106], ["O", 0.9462, 0.2799, 0.134], ["O", 0.2199, 0.5975, 0.6598], ["O", 0.1714, 0.1596, 0.014], ["O", 0.4316, 0.1037, 0.3571], ["O", 0.3037, 0.9845, 0.5227], ["Al", 0.8416, 0.3385, 0.4021], ["O", 0.9924, 0.3188, 0.396], ["P", 0.7671, 0.2167, 0.6116], ["O", 0.1774, 0.7615, 0.4842], ["O", 0.7783, 0.2384, 0.4844], ["O", 0.0755, 0.5287, 0.4744], ["Al", 0.3434, 0.2073, 0.8574], ["O", 0.4621, 0.8861, 0.8338], ["O", 0.567, 0.0614, 0.776], ["O", 0.918, 0.6636, 0.8935], ["O", 0.7512, 0.9469, 0.418], ["O", 0.7063, 0.8836, 0.1945], ["Al", 0.5762, 0.6094, 0.2841], ["P", 0.0671, 0.0797, 0.3983], ["O", 0.1459, 0.6328, 0.8568], ["O", 0.8306, 0.378, 0.9444], ["P", 0.481, 0.1543, 0.2476], ["Al", 0.0483, 0.2974, 0.2526], ["Al", 0.9967, 0.8071, 0.1602], ["O", 0.838, 0.8824, 0.9521], ["Al", 0.139, 0.1716, 0.6475], ["Al", 0.3679, 0.5542, 0.1674], ["P", 0.6742, 0.7081, 0.6504], ["O", 0.6955, 0.2817, 0.0724], ["O", 0.793, 0.0895, 0.6274], ["O", 0.0812, 0.3153, 0.6325], ["O", 0.9653, 0.4949, 0.775], ["Al", 0.2603, 0.8574, 0.578], ["O", 0.2326, 0.35, 0.4293], ["O", 0.9767, 0.0554, 0.9337], ["Al", 0.9742, 0.3496, 0.7391], ["Al", 0.4291, 0.8119, 0.2565], ["O", 0.1484, 0.8929, 0.6752], ["O", 0.592, 0.984, 0.9709], ["O", 0.0161, 0.2792, 0.8696], ["O", 0.8774, 0.717, 0.1194], ["Al", 0.8494, 0.0003, 0.5224], ["Al", 0.0266, 0.5607, 0.9026], ["O", 0.5564, 0.2545, 0.2807], ["Al", 0.6051, 0.3953, 0.2654], ["Al", 0.572, 0.2107, 0.7639], ["O", 0.4047, 0.0779, 0.9124], ["O", 0.3781, 0.1916, 0.1759], ["O", 0.0401, 0.0721, 0.7172], ["O", 0.9384, 0.0716, 0.4257], ["O", 0.1888, 0.3345, 0.1881], ["O", 0.3795, 0.7895, 0.6189], ["P", 0.5057, 0.0011, 0.8744], ["O", 0.6233, 0.5028, 0.3789], ["Al", 0.3839, 0.9729, 0.4052], ["Al", 0.3456, 0.4607, 0.9594], ["O", 0.2103, 0.1743, 0.7833], ["O", 0.628, 0.5235, 0.171], ["O", 0.1255, 0.1325, 0.504], ["O", 0.569, 0.6904, 0.7223], ["O", 0.291, 0.48, 0.8219], ["Al", 0.9073, 0.6419, 0.7398], ["O", 0.4526, 0.5438, 0.0308], ["Al", 0.7467, 0.5804, 0.43], ["Al", 0.442, 0.7687, 0.7457], ["O", 0.8514, 0.2898, 0.6798], ["Al", 0.1408, 0.4918, 0.1525], ["O", 0.9957, 0.8845, 0.8136], ["Al", 0.9674, 0.5411, 0.3657], ["O", 0.5045, 0.8779, 0.3795], ["O", 0.6617, 0.817, 0.577], ["O", 0.9069, 0.8735, 0.2627], ["O", 0.1059, 0.7509, 0.2374], ["Al", 0.6383, 0.8458, 0.4319], ["O", 0.6694, 0.7181, 0.3432], ["O", 0.3457, 0.6813, 0.8194], ["Al", 0.266, 0.2382, 0.091], ["O", 0.6796, 0.6774, 0.991], ["O", 0.1079, 0.9599, 0.3766], ["O", 0.333, 0.3108, 0.9751], ["O", 0.6989, 0.6105, 0.5677], ["P", 0.7065, 0.3362, 0.9538], ["O", 0.4416, 0.6622, 0.254], ["O", 0.4308, 0.4326, 0.2492], ["Al", 0.1148, 0.6464, 0.5629], ["O", 0.7611, 0.3449, 0.2767], ["O", 0.2544, 0.5247, 0.06], ["Al", 0.7995, 0.243, 0.173], ["O", 0.8631, 0.6502, 0.3439], ["O", 0.5551, 0.0685, 0.1865], ["O", 0.035, 0.8734, 0.0284], ["Al", 0.2935, 0.4042, 0.3101], ["O", 0.086, 0.1519, 0.2918], ["P", 0.9581, 0.9281, 0.9384], ["Al", 0.5872, 0.9405, 0.1135], ["O", 0.4765, 0.8494, 0.128], ["O", 0.9429, 0.9171, 0.6075], ["O", 0.9932, 0.6839, 0.6331]]}, "structure_after_r2scan": {"lattice_angstrom": [[11.717, -0.101, -0.24], [-0.101, 11.777, -0.139], [-0.24, -0.139, 11.624]], "sites_fractional": [["O", 0.8077, 0.1087, 0.218], ["Al", 0.8113, 0.7279, 0.9743], ["P", 0.0365, 0.9431, 0.7017], ["Al", 0.5997, 0.5545, 0.0233], ["P", 0.2531, 0.5937, 0.7889], ["O", 0.8558, 0.4757, 0.4494], ["O", 0.0408, 0.4713, 0.0202], ["O", 0.4421, 0.2633, 0.7689], ["O", 0.6816, 0.2485, 0.8501], ["Al", 0.0863, 0.1513, 0.8861], ["O", 0.782, 0.7238, 0.7395], ["Al", 0.9592, 0.3447, 0.9976], ["O", 0.6193, 0.43, 0.9394], ["O", 0.0242, 0.4659, 0.2457], ["Al", 0.8001, 0.7575, 0.246], ["Al", 0.1691, 0.8259, 0.3471], ["O", 0.2457, 0.5408, 0.2653], ["Al", 0.1035, 0.3817, 0.4921], ["O", 0.6379, 0.2301, 0.6263], ["Al", 0.8019, 0.9797, 0.2725], ["O", 0.3077, 0.8716, 0.3138], ["O", 0.9433, 0.2776, 0.1303], ["O", 0.2166, 0.5938, 0.6616], ["O", 0.1619, 0.1607, 0.0149], ["O", 0.4337, 0.1029, 0.3628], ["O", 0.3145, 0.9841, 0.5304], ["Al", 0.8416, 0.3373, 0.3989], ["O", 0.9917, 0.3175, 0.3948], ["P", 0.7629, 0.2175, 0.6035], ["O", 0.1729, 0.766, 0.487], ["O", 0.7739, 0.2366, 0.4753], ["O", 0.0754, 0.5314, 0.4744], ["Al", 0.3472, 0.2057, 0.8576], ["O", 0.4617, 0.8806, 0.837], ["O", 0.563, 0.0544, 0.7729], ["O", 0.9251, 0.6662, 0.8965], ["O", 0.7544, 0.9496, 0.4184], ["O", 0.7042, 0.8819, 0.194], ["Al", 0.5773, 0.6087, 0.2857], ["P", 0.0725, 0.0806, 0.3979], ["O", 0.153, 0.6319, 0.8618], ["O", 0.8244, 0.3844, 0.9465], ["P", 0.4793, 0.1521, 0.2526], ["Al", 0.0488, 0.2961, 0.252], ["Al", 0.9932, 0.8109, 0.1607], ["O", 0.8342, 0.8795, 0.943], ["Al", 0.1381, 0.1788, 0.6508], ["Al", 0.3679, 0.5525, 0.1683], ["P", 0.6802, 0.7128, 0.6526], ["O", 0.6925, 0.271, 0.0617], ["O", 0.8026, 0.096, 0.6257], ["O", 0.076, 0.3181, 0.6319], ["O", 0.9651, 0.4989, 0.773], ["Al", 0.2625, 0.861, 0.5833], ["O", 0.2324, 0.3567, 0.433], ["O", 0.965, 0.0593, 0.9312], ["Al", 0.9693, 0.3542, 0.7353], ["Al", 0.4285, 0.8124, 0.2549], ["O", 0.1535, 0.9, 0.6809], ["O", 0.5925, 0.9887, 0.9743], ["O", 0.0078, 0.2812, 0.8658], ["O", 0.8725, 0.7205, 0.1169], ["Al", 0.8568, 0.0046, 0.5223], ["Al", 0.0307, 0.5628, 0.9047], ["O", 0.5535, 0.2561, 0.2852], ["Al", 0.6039, 0.3954, 0.2663], ["Al", 0.5696, 0.2022, 0.7532], ["O", 0.4035, 0.0743, 0.9085], ["O", 0.374, 0.1833, 0.178], ["O", 0.0423, 0.0752, 0.7238], ["O", 0.9442, 0.0713, 0.4246], ["O", 0.1896, 0.3345, 0.1907], ["O", 0.3738, 0.7812, 0.6225], ["P", 0.5046, 0.999, 0.8739], ["O", 0.6264, 0.5044, 0.3809], ["Al", 0.389, 0.9718, 0.4109], ["Al", 0.3434, 0.4538, 0.9607], ["O", 0.2093, 0.1832, 0.7874], ["O", 0.6283, 0.523, 0.1716], ["O", 0.1336, 0.1325, 0.5081], ["O", 0.5736, 0.6904, 0.7176], ["O", 0.2842, 0.4716, 0.8216], ["Al", 0.9106, 0.6463, 0.7405], ["O", 0.4506, 0.5413, 0.032], ["Al", 0.7533, 0.5822, 0.4318], ["Al", 0.445, 0.7605, 0.7479], ["O", 0.8401, 0.3031, 0.6728], ["Al", 0.1403, 0.4909, 0.1542], ["O", 0.0014, 0.8869, 0.8167], ["Al", 0.9671, 0.5406, 0.3618], ["O", 0.5083, 0.8796, 0.3809], ["O", 0.6664, 0.8197, 0.5792], ["O", 0.9072, 0.8745, 0.2667], ["O", 0.1028, 0.7494, 0.2351], ["Al", 0.6433, 0.848, 0.4327], ["O", 0.6727, 0.7197, 0.3457], ["O", 0.3564, 0.6684, 0.8225], ["Al", 0.2633, 0.2368, 0.093], ["O", 0.6785, 0.6684, 0.9818], ["O", 0.114, 0.9624, 0.3734], ["O", 0.3359, 0.3053, 0.9791], ["O", 0.7116, 0.6151, 0.5711], ["P", 0.7025, 0.3332, 0.9478], ["O", 0.4447, 0.6639, 0.2529], ["O", 0.4308, 0.4339, 0.252], ["Al", 0.1135, 0.6508, 0.5648], ["O", 0.759, 0.3445, 0.2704], ["O", 0.253, 0.5163, 0.0605], ["Al", 0.797, 0.2397, 0.1675], ["O", 0.8642, 0.649, 0.3412], ["O", 0.5536, 0.0672, 0.1926], ["O", 0.0295, 0.8843, 0.0347], ["Al", 0.2943, 0.4085, 0.3149], ["O", 0.0892, 0.1534, 0.2932], ["P", 0.953, 0.932, 0.9384], ["Al", 0.5833, 0.9405, 0.1153], ["O", 0.4697, 0.8511, 0.1255], ["O", 0.9465, 0.9182, 0.6069], ["O", 0.9938, 0.6881, 0.6344]]}, "run_times": ["r²SCAN and HSE06 on the channel's crystal in our DFT code (8 atoms): 26 s on 16 vCPUs (Intel Xeon).", "melt and quench of the insulator on the channel with PET-MAD, 10 runs (239 atoms): 562 to 1,714 s each on 16 vCPUs (AMD EPYC, Intel Xeon).", "r²SCAN relaxation of the stack in our DFT code, 10 runs (239 atoms): 91 to 303 s each on 16 vCPUs (AMD EPYC, Intel Xeon).", "melt, quench and vibrations of the glass with PET-MAD, on its energy's gradient, 6 runs (119 atoms): 1,978 to 2,913 s each on 4 vCPUs (Intel Xeon).", "r²SCAN relaxation of the glass in our DFT code, 6 runs (119 atoms): 115 to 256 s each on 16 vCPUs (AMD EPYC).", "levels of the glass in our DFT code, once with HSE06 and twice with dielectric-dependent PBE0, 6 runs (119 atoms): 164 to 231 s each on 16 vCPUs (AMD EPYC)."]}